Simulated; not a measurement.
{"material": "amorphous Si₅₂B₄₈ oxynitride with 6% N", "family": "silicate glasses and oxynitrides", "design": {"base": "Si", "second": "B", "second_percent": 48, "third": null, "third_percent": 0, "fourth": null, "fourth_percent": 0, "nitrogen": 6}, "nominal_atomic_percent": {"B": 17.72, "N": 3.78, "O": 59.3, "Si": 19.2}, "method": "One cell of this glass, which learned potentials quenched from the melt and DFT then relaxed. One cell's values scatter about the glass's. Springs kept the hot anions from pairing. So fast a quench leaves more disorder than a real glass has, and the composition may really crystallise or unmix. VASP then calculated the cells in r²SCAN+rVV10 at one k-point, without spin. A cell counts as relaxed if no force is over 0.15 eV/Å. A learned potential proposes how the ions follow a strain or a field, and directions in which it slides are pinned. That can leave one cell's modulus a fifth too high. The moduli are Voigt's averages, an upper bound. Neighbours are counted within 1.32 times the cation's usual distance to its three nearest anions, and their means are over the cations. The mean bond length averages each kind of bond's median. The formation energy is from the elements' crystals and molecules, whose runs had their own cutoff and k-meshes, with no correction. The electrons' responses are plain r²SCAN's. The spectrum is of independent electrons on a finer mesh, with the empty bands raised by HSE06's shift. Tauc's line is fitted where α is 30,000 to 200,000 per cm, and no gap is given where it ends well below the cells' lowest transitions. The index is at 633 nm, from ε∞ in a finite field, with that spectrum's dispersion.", "check_against_measurements": {"summary": "Against measurements on dense films and bulk glasses of oxides and oxynitrides, this method's mean error, and its root-mean-square error in a change, were: density 1% low and 5% (45 cases); Young's modulus 18% low and 21% (29 cases); index 1% high and 3% (34 cases); dielectric constant κ 3% low and 37% (76 cases); Tauc gap 13% low and 23% (31 cases, and 1 with no value). Over amorphous materials of all sorts, they were 1% high and 2% for 50 bond lengths, and 1% high and 13% for 53 coordination numbers. No formation energy or thermal conductivity was compared.", "properties": {"density": {"bar": "met", "least_change_taken_as_resolved": "12%"}, "Young's modulus": {"bar": "missed, with an error in a change of 21% (23% among films), against a bar of 11% and 64% for predicting no change", "least_change_taken_as_resolved": "26%"}, "refractive index": {"bar": "missed, with an error in a change of 4.1% among films, against a bar of 3.5% and 19% for predicting no change", "least_change_taken_as_resolved": "7%"}, "dielectric constant κ": {"bar": "missed, with an error in a change of 37% (45% among films), against a bar of 15% and 90% for predicting no change", "least_change_taken_as_resolved": "57%"}, "Tauc gap": {"bar": "missed, with an error in a change of 23%, against a bar of 9% and 39% for predicting no change", "least_change_taken_as_resolved": "26%"}, "mean bond length": {"bar": "missed, with an error in a change of 2.7% among films, against a bar of 2% and 22% for predicting no change", "least_change_taken_as_resolved": "4%"}, "mean coordination number": {"bar": "missed, with an error in a change of 13% (15% among films), against a bar of 10% and 69% for predicting no change", "least_change_taken_as_resolved": "17%"}}}, "caution": "Some of these results are doubtful; see the notes after them.", "atoms_in_the_cell": {"B": 18, "N": 4, "O": 61, "Si": 20}, "density_g_per_cm3": 2.171, "youngs_modulus_gpa": 61.071, "mean_coordination": 3.5, "mean_bond_length_angstrom": 1.523, "formation_energy_ev_per_atom": -2.675, "static_dielectric_constant": 3.901, "refractive_index": 1.506, "tauc_gap_ev": 6.237, "bulk_modulus_gpa": 40.918, "shear_modulus_gpa": 24.404, "electronic_dielectric_constant": 2.241, "hse06_gap_between_levels_at_gamma_ev": 6.28, "failures": [], "structure_from_the_learned_potential": {"cubic_cell_side_angstrom": 11.118, "positions_angstrom": {"B": [[0.47, 2.917, 5.805], [7.9, 8.855, 2.916], [4.772, 3.612, 5.05], [0.948, 0.426, 3.513], [0.442, 9.469, 0.844], [10.092, 5.887, 4.174], [8.952, 6.725, 10.372], [9.604, 0.362, 9.175], [5.715, 1.523, 9.266], [4.504, 2.868, 7.339], [8.086, 5.959, 5.481], [0.502, 8.851, 6.489], [9.517, 10.018, 0.063], [10.239, 5.484, 6.539], [9.457, 2.484, 4.479], [0.611, 4.711, 8.612], [8.34, 6.139, 8.051], [1.804, 3.227, 10.338]], "N": [[9.064, 10.737, 10.244], [4.706, 1.765, 8.257], [8.828, 5.796, 6.73], [0.953, 3.418, 9.168]], "O": [[1.577, 0.641, 4.705], [0.941, 10.681, 0.468], [3.932, 4.694, 5.187], [5.413, 8.205, 9.551], [0.214, 2.083, 6.854], [10.705, 2.977, 4.747], [1.708, 2.077, 11.102], [1.366, 1.151, 2.449], [7.494, 10.035, 2.331], [5.927, 0.957, 1.53], [3.501, 0.258, 6.397], [2.086, 1.049, 8.439], [0.551, 7.81, 7.375], [5.751, 3.664, 1.366], [2.912, 7.884, 8.67], [6.777, 0.769, 4.025], [8.557, 2.135, 5.454], [3.38, 4.578, 2.115], [3.487, 3.761, 7.552], [5.195, 2.89, 6.14], [6.895, 0.203, 6.541], [9.145, 6.022, 9.185], [3.981, 10.304, 8.746], [1.373, 9.892, 6.647], [9.154, 8.731, 3.445], [9.716, 4.177, 1.458], [6.789, 6.353, 5.346], [11.075, 10.585, 3.409], [1.195, 8.374, 1.049], [9.094, 2.299, 3.174], [0.945, 5.225, 1.08], [3.435, 9.104, 10.967], [8.926, 0.382, 7.988], [7.97, 7.708, 10.392], [7.099, 6.693, 8.182], [7.06, 7.798, 3.001], [9.752, 6.489, 0.344], [7.97, 2.389, 0.77], [3.072, 6.599, 0.441], [5.791, 2.322, 10.356], [2.411, 6.079, 6.79], [10.627, 6.147, 2.956], [10.782, 1.043, 9.261], [10.838, 5.758, 5.325], [8.734, 5.728, 4.286], [5.129, 3.27, 3.796], [8.978, 10.769, 5.039], [10.171, 9.28, 0.917], [2.898, 9.503, 4.594], [4.936, 7.894, 4.464], [4.965, 10.239, 3.132], [1.595, 3.69, 5.723], [10.712, 8.836, 5.475], [3.428, 8.278, 2.381], [7.398, 9.283, 8.226], [2.735, 4.146, 10.698], [6.542, 0.448, 9.177], [5.576, 5.732, 3.003], [10.927, 4.79, 7.496], [10.415, 1.654, 0.973], [1.176, 5.884, 9.08]], "Si": [[2.538, 5.131, 0.843], [6.366, 2.31, 0.745], [10.528, 5.56, 1.442], [7.772, 0.711, 5.282], [1.788, 6.95, 8.008], [6.948, 8.015, 9.121], [3.552, 0.543, 7.997], [6.287, 11.066, 2.733], [2.8, 8.104, 0.931], [3.94, 8.863, 9.454], [6.112, 6.901, 3.958], [9.313, 2.638, 1.606], [0.707, 1.893, 8.381], [2.342, 10.638, 5.581], [7.421, 10.882, 8.012], [0.808, 1.126, 0.915], [4.922, 4.329, 2.565], [4.092, 8.996, 3.646], [10.006, 9.764, 4.343], [2.786, 4.594, 6.323]]}}, "structure_relaxed_by_dft": {"cubic_cell_side_angstrom": 11.101, "positions_angstrom": {"B": [[0.462, 2.932, 5.806], [7.894, 8.847, 2.895], [4.8, 3.632, 5.065], [0.94, 0.416, 3.507], [0.428, 9.439, 0.808], [10.098, 5.886, 4.162], [8.948, 6.698, 10.352], [9.554, 0.377, 9.201], [5.716, 1.517, 9.239], [4.488, 2.871, 7.345], [8.082, 5.931, 5.461], [0.497, 8.848, 6.503], [9.454, 10.043, 0.078], [10.235, 5.476, 6.528], [9.415, 2.489, 4.49], [0.606, 4.691, 8.61], [8.332, 6.109, 8.03], [1.82, 3.207, 10.318]], "N": [[8.977, 10.828, 10.306], [4.688, 1.768, 8.262], [8.82, 5.775, 6.71], [0.938, 3.4, 9.173]], "O": [[1.511, 0.641, 4.728], [0.937, 10.654, 0.461], [3.936, 4.703, 5.184], [5.402, 8.177, 9.531], [0.226, 2.085, 6.85], [10.651, 3.009, 4.773], [1.746, 2.049, 11.076], [1.398, 1.126, 2.448], [7.496, 10.027, 2.291], [5.919, 0.959, 1.484], [3.492, 0.296, 6.386], [2.073, 1.031, 8.437], [0.531, 7.803, 7.391], [5.752, 3.661, 1.354], [2.888, 7.871, 8.692], [6.733, 0.751, 3.997], [8.485, 2.156, 5.448], [3.376, 4.547, 2.117], [3.453, 3.747, 7.536], [5.218, 2.915, 6.164], [6.87, 0.175, 6.517], [9.141, 5.992, 9.166], [3.969, 10.277, 8.726], [1.4, 9.863, 6.659], [9.144, 8.722, 3.437], [9.712, 4.177, 1.509], [6.787, 6.338, 5.318], [11.054, 10.556, 3.377], [1.179, 8.336, 1.004], [9.098, 2.253, 3.18], [0.955, 5.198, 1.065], [3.452, 9.089, 10.977], [8.902, 0.35, 7.991], [7.965, 7.686, 10.37], [7.083, 6.657, 8.167], [7.045, 7.8, 2.988], [9.743, 6.465, 0.342], [7.984, 2.396, 0.785], [3.088, 6.575, 0.44], [5.87, 2.35, 10.298], [2.401, 6.078, 6.797], [10.639, 6.166, 2.947], [10.754, 1.023, 9.257], [10.839, 5.791, 5.321], [8.739, 5.683, 4.266], [5.172, 3.296, 3.809], [8.957, 10.786, 5.003], [10.14, 9.252, 0.861], [2.9, 9.537, 4.576], [4.928, 7.895, 4.459], [4.952, 10.2, 3.059], [1.59, 3.697, 5.695], [10.684, 8.865, 5.493], [3.372, 8.242, 2.401], [7.4, 9.237, 8.2], [2.759, 4.125, 10.674], [6.493, 0.401, 9.149], [5.563, 5.746, 2.966], [10.927, 4.777, 7.477], [10.442, 1.677, 0.98], [1.16, 5.869, 9.088]], "Si": [[2.549, 5.106, 0.834], [6.384, 2.319, 0.723], [10.529, 5.554, 1.443], [7.727, 0.717, 5.258], [1.768, 6.938, 8.02], [6.935, 7.98, 9.102], [3.545, 0.545, 7.994], [6.271, 11.045, 2.685], [2.789, 8.074, 0.933], [3.932, 8.848, 9.453], [6.099, 6.899, 3.941], [9.325, 2.633, 1.625], [0.695, 1.877, 8.383], [2.332, 10.644, 5.585], [7.396, 10.838, 7.99], [0.839, 1.114, 0.91], [4.926, 4.325, 2.558], [4.073, 8.985, 3.631], [9.986, 9.764, 4.336], [2.775, 4.598, 6.306]]}}, "notes_on_the_results": {"known_limit": "Over the 6 cells of amorphous Si₅₂B₄₈ oxynitride with 6% N, 7 of the 107 B atoms have only two neighbours. The learned potential's fast quench often leaves such atoms, so boron's coordination here, and the properties that depend on it, needn't be a real glass's."}, "run_times": ["melt and quench on the learned potential PET-MAD-S 1.6 (with VASP's single points, to correct its pressure), 6 runs (98 to 103 atoms): 4,568 to 5,568 s each on 4 vCPUs (AMD EPYC).", "r²SCAN+rVV10 relaxation in VASP, 6 runs (98 to 103 atoms): 190 to 791 s each on 16 vCPUs (AMD EPYC, Intel Xeon).", "r²SCAN response to a field in VASP, 4 runs (100 to 103 atoms): 730 to 1,499 s each on 16 vCPUs (AMD EPYC, Intel Xeon).", "r²SCAN+rVV10 force constants in VASP, 4 runs (100 to 103 atoms): 263 to 546 s each on 16 vCPUs (AMD EPYC, Intel Xeon).", "r²SCAN+rVV10 elastic constants in VASP, 6 runs (98 to 103 atoms): 450 to 1,383 s each on 16 vCPUs (AMD EPYC, Intel Xeon).", "HSE06 levels in VASP, 4 runs (100 to 103 atoms): 90 to 165 s each on 16 vCPUs (Intel Xeon).", "r²SCAN optical spectrum in VASP, 4 runs (100 to 103 atoms): 399 to 510 s each on 16 vCPUs (AMD EPYC, Intel Xeon).", "r²SCAN response to a field in VASP (again, by damped steps, as the Born charges had missed their sum rule), 3 runs (100 to 103 atoms): 1,089 to 1,870 s each on 16 vCPUs (AMD EPYC, Intel Xeon)."]}